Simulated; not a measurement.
{"what": "Modifying a surface, as before an etch: added I, on bare Cu(100)", "coverage": "1 I atom in the cell, which is 1.0 per nm², or 1/16 for each (1×1) cell of the unreconstructed face", "series": "The coverage changes, through 1, 4, 8 and 12 in the cell.", "method": "Plane-wave PAW DFT in our DFT code, with a smooth cutoff centred on 570 eV, a Γ-centred 3×3 mesh, a dipole correction, and Gaussian smearing of 0.2 eV, extrapolated to zero. Slabs and gases were relaxed in r²SCAN+rVV10. RPBE and rev-vdW-DF2 are single points on the r²SCAN+rVV10 structures and lattice, and of those only rev-vdW-DF2 has dispersion. The cell keeps the untreated lattice, so a modified layer can be strained. Energies have no zero-point, thermal or spin–orbit terms, and none is a barrier. Each slab's energy had a search for lower electronic states, spin-polarised ones included. Each gas is the lowest of a few shapes, in each functional's own lowest spin, which needn't be the measured ground state.", "starting_surface": "Cu₈₀, over 101.4 Å². The slab was cut from the bulk crystal, with 5 atomic layers. The lowest 2 are held at the bulk's places.", "search": "Basin hopping with short anneals, on the learned potentials PET-MAD-XS and PET-MAD-S (1.6), which have no spin, tried 7,289 structures, with the added atoms on the surface, in its bonds and beneath it. The lowest structures with other added elements were also tried here, first on a learned potential. The surface's own atoms could move, but none was added or lost. A structure didn't count if a molecule had come off, if two like added atoms had bonded, if one lay among the held atoms, or if it stood over 6 Å above the starting top. DFT calculated 1 of them and relaxed 1, with PET-MAD-S choosing the optimiser's steps. DFT ranked them without spin, apart from the few that had a search for lower states. The lowest in this cell needn't be the real surface's form, nor one that it can reach.", "known_errors": "This kind's check against measurements passed for structures, and missed for energies and levels. In r²SCAN+rVV10, 25 bond lengths of adatoms on metals, Si and Ge were off by a mean 1.3% (0.03 Å), and the commonest site was right in all 30 layers, though for I on Ni(100) the lowest structure was a rebuilt one, and not the measured overlayer. It overbound H, O, Cl and I on metals by a mean 12% of the bond to the free atom (0.41 eV in 14 cases, against a mark of 8%), and by 28% in the four with a halogen. On those 14, rev-vdW-DF2 erred by 12% and RPBE by 5%. They take the lowest calculated coverage, which can be below the measured one. In r²SCAN+rVV10, eight changes of a work function, ionisation energy or electron affinity were off by a mean 38% (0.51 eV, against a mark of 25%), and 11 of 12 measured signs were right. The largest error was 87% (2.6 eV), for O on diamond, where the search found a rebuilt layer that the real surface needn't have. Against nine measured enthalpies of reactions among main-group gases, the bare electronic energies were off by a mean 2% (0.16 eV) in r²SCAN+rVV10, 8% in RPBE, 5% in rev-vdW-DF2 and 2% in HSE06. Against four of tungsten's fluorides, which also lack spin–orbit coupling, r²SCAN+rVV10 overbound by a mean 7% (0.9 eV). Removal energies haven't been checked against measurements, and aren't etch rates. They can jump by several eV between coverages, with how well the hole heals. Of about 1,600 whose remaining atoms another calculation also reached, a fifth were over 10% lower with the rest in its lowest known form. RPBE's removal energies can be far below the others'. In one test each on Si, TiN and HfO₂, relaxing the slabs in RPBE at its own volume raised them by 1, 5 and 19% (up to 0.65 eV), which closed under a fifth of that difference. A second search, twice as hard and from another seed, ended over 0.05 eV a cell above or below the first in 3 of 78 plain overlayers, and in 33 of 76 rebuilt layers. Those 33 differed by a median 3% of the mean reaction energy (0.04 eV), and four by over 10%. On the same structures and one k-point, VASP differed from our DFT code by a mean 0.7% in both 173 reaction energies (0.01 eV) and 100 removal energies (0.03 eV).", "lowest_structure_in_r²SCAN+rVV10": "The added atoms lie on the surface, and break none of its back bonds.", "reaction_energies_eV (negative is downhill)": [{"reaction": "1/2 I₂(g) → I(surface)", "mean_from_the_starting_surface": {"r²SCAN+rVV10": -2.25, "RPBE": -1.38, "rev-vdW-DF2": -1.88}, "methods_on_its_sign": "they agree"}, {"reaction": "I(g) → I(surface)", "mean_from_the_starting_surface": {"r²SCAN+rVV10": -3.3, "RPBE": -2.37, "rev-vdW-DF2": -3.0}, "methods_on_its_sign": "they agree"}, {"reaction": "HI(g) → I(surface) + 1/2 H₂(g)", "mean_from_the_starting_surface": {"r²SCAN+rVV10": -2.21, "RPBE": -1.34, "rev-vdW-DF2": -1.87}, "methods_on_its_sign": "they agree"}], "taking_off_an_atom": {"about": "The energy to take one atom of the surface into the gas, alone or with ligands from within 5 Å. PET-MAD-S ranked up to 12 unlike atoms that have enough within that reach, mostly with only their own and the nearest others, and DFT relaxed what the easiest of those left behind. That had no further search, so each value is an upper bound on its reaction's energy in this cell. A lone atom was taken from a modified site. Bonds and moves are net changes, since a like atom can drop into the hole. Only these products were tried.", "from_this_surface": [{"leaves_as": "Cu(g)", "its_unpaired_electrons_in_r²SCAN+rVV10": 1, "energy_eV": {"r²SCAN+rVV10": 4.64, "RPBE": 3.35, "rev-vdW-DF2": 4.02}, "methods_on_the_sign": "they agree", "bonds_cut": {"Cu–Cu": 8, "Cu–I": 1}, "atoms_tried": 1, "largest_move_of_the_rest_Å": 0.11}, {"leaves_as": "CuI(g)", "its_unpaired_electrons_in_r²SCAN+rVV10": 0, "energy_eV": {"r²SCAN+rVV10": 4.82, "RPBE": 3.01, "rev-vdW-DF2": 4.06}, "methods_on_the_sign": "they agree", "bonds_cut": {"Cu–Cu": 8, "Cu–I": 3}, "its_ligands": "It had 1 of its 1 ligand already.", "atoms_tried": 2, "largest_move_of_the_rest_Å": 0.09}], "from_the_starting_surface": [{"leaves_as": "Cu(g)", "its_unpaired_electrons_in_r²SCAN+rVV10": 1, "energy_eV": {"r²SCAN+rVV10": 4.73, "RPBE": 3.5, "rev-vdW-DF2": 4.13}, "methods_on_the_sign": "they agree", "bonds_cut": {"Cu–Cu": 8}, "atoms_tried": 1, "largest_move_of_the_rest_Å": 0.03}]}, "the_modified_layer": {"about": "All in r²SCAN+rVV10, as means over each group. For the surface's own atoms, two numbers are the values before and after the modification. Bonds are judged by distance. A back bond joins two of the starting surface's atoms, other than H and terminal groups, and counts as broken once it's 25% longer or another atom has gone into it. ICOHP (more negative for a stronger covalent bond, and not a bond energy) and the bond order ICOBI come from our DFT code's own, still provisional projection, and compare only between bonds of the same elements. Bader's charges are left out where their basins are in doubt. Löwdin's depend on the projection, and show only trends.", "added_atoms": [{"atoms": "1 I, bonded to 4 Cu", "height_over_those_Å": 2.01, "Bader_charge_e": -0.33, "Löwdin_charge_e": -0.32, "I–Cu": {"length_Å": 2.711, "ICOHP_eV": -0.96, "ICOBI": 0.16}}], "lowest_and_highest_added_atom_over_the_starting_top_Å": [2.06, 2.06], "mean_distance_to_the_nearest_like_added_atom_Å": {"I": 10.07}, "the_surface's_atoms": [{"atoms": "4 Cu, bonded to 1 I of the added atoms", "rise_Å": 0.05, "Bader_charge_e": [-0.02, 0.07], "change_of_Löwdin_charge_e": 0.1, "back_bonds_an_atom": {"before": 8.0, "kept": 8.0}, "kept_back_bonds": {"to": "Cu", "length_Å": [2.499, 2.526], "ICOHP_eV": [-0.91, -0.86], "ICOBI": [0.129, 0.12]}}], "broken_back_bonds_in_the_cell": 0}, "levels_eV": {"work_function_before_and_after": {"r²SCAN+rVV10": [4.59, 4.54], "RPBE": [4.34, 4.3], "rev-vdW-DF2": [4.76, 4.68]}, "its_change": {"r²SCAN+rVV10": -0.06, "RPBE": -0.04, "rev-vdW-DF2": -0.08}}, "other_structures": {"others_that_r²SCAN+rVV10_relaxed_to_within_0.01_to_0.2_eV_a_cell": 0}, "structure": {"about": "Relaxed in r²SCAN+rVV10, in Cartesian Å, and without its 32 deepest atoms.", "cell": [[10.07, 0.0, 0.0], [0.0, 10.07, 0.0], [0.0, 0.0, 27.0]], "added": ["I 2.52 7.55 11.15"], "others": ["Cu 3.81 6.26 9.14", "Cu 1.23 6.27 9.14", "Cu 3.81 8.84 9.14", "Cu 1.23 8.84 9.14", "Cu 6.29 1.26 9.08", "Cu 6.29 3.78 9.08", "Cu 8.81 1.26 9.08", "Cu 8.81 3.78 9.08", "Cu 1.26 1.28 9.07", "Cu 3.77 1.27 9.07", "Cu 6.31 6.30 9.07", "Cu 6.31 8.81 9.07", "Cu 8.79 6.30 9.07", "Cu 8.80 8.81 9.07", "Cu 1.26 3.76 9.07", "Cu 3.78 3.76 9.07", "Cu 5.02 5.05 7.37", "Cu 0.01 5.05 7.37", "Cu 5.02 10.06 7.37", "Cu 0.01 10.06 7.37", "Cu 2.52 5.05 7.36", "Cu 5.02 7.55 7.36", "Cu 0.02 7.55 7.36", "Cu 2.52 10.05 7.36", "Cu 7.55 2.52 7.35", "Cu 2.52 7.55 7.34", "Cu 7.55 0.01 7.34", "Cu 10.06 2.52 7.34", "Cu 5.04 2.52 7.34", "Cu 7.55 5.03 7.34", "Cu 2.52 2.52 7.34", "Cu 7.55 7.55 7.34", "Cu 6.29 3.78 5.57", "Cu 6.29 1.25 5.57", "Cu 8.82 3.78 5.57", "Cu 8.82 1.25 5.57", "Cu 3.78 3.78 5.56", "Cu 3.78 1.26 5.56", "Cu 6.29 6.29 5.56", "Cu 6.29 8.81 5.56", "Cu 8.81 8.81 5.56", "Cu 1.26 3.78 5.56", "Cu 1.26 1.26 5.56", "Cu 8.81 6.29 5.56", "Cu 3.78 6.29 5.56", "Cu 3.78 8.81 5.56", "Cu 1.26 6.29 5.56", "Cu 1.26 8.81 5.56"]}, "run_times": ["r²SCAN+rVV10 relaxation of the starting surface in our DFT code, with other functionals' single points (80 atoms): 1,246 s on 16 vCPUs (AMD EPYC).", "r²SCAN+rVV10 relaxations of a gas in our DFT code, with other functionals' single points, 6 runs (1 to 2 atoms): 29 to 745 s each on 8 vCPUs (AMD EPYC).", "relaxations with the treatment undone, on the learned potential PET-MAD-S (1.6): 17 s on 32 vCPUs (Intel Xeon 6975P-C).", "r²SCAN+rVV10 relaxations of the surfaces that products leave behind, in our DFT code, with other functionals' single points, 2 runs (79 to 80 atoms): 640 to 1,319 s each on 32 vCPUs (AMD EPYC).", "basin hopping on the learned potentials PET-MAD-XS and PET-MAD-S (1.6), 2 runs (81 atoms): 559 to 633 s each on 16 vCPUs (AMD EPYC, Intel Xeon).", "r²SCAN+rVV10 relaxations of a coverage's candidates in our DFT code, with other functionals' single points (81 atoms): 747 s on 32 vCPUs (AMD EPYC).", "relaxations with a learned potential, and not DFT (81 atoms): 1 s on one shared H100."]}